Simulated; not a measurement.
{"formula": "Rb2KInCl4", "space_group": "P2/m", "property": "orbital make-up of the electronic states", "method": {"name": "r²SCAN+rVV10, with Löwdin's projections of the states", "program": "our DFT code", "known_error": "In our tests on 61 crystals, our DFT code and VASP agreed within 0.05 eV on a centre and 1 point on a share nine times in ten, but another choice of orbitals often changes a share by 10 to 60% of itself, and typically moves a centre by 0.1 eV, or by 0.3 for an early metal's d and 0.7 for a metal's p."}, "notes": ["Our DFT code projects the states on free atoms' orbitals, made orthogonal by Löwdin's method, and our own script averages over energy, so counts and shares are approximate.", "A shell's centre is the mean energy of the middle 80% of its filled states, over all its element's atoms, and its marks are the means around their 10% and 90% points. Its count includes its share of the bonds, so a formally empty shell has one too.", "Energies are from the valence-band top, and states are counted down to −17 eV. A shell may have gaps between its marks, so its centre is a mean and needn't be a level. Weight in a distant band can pull a mark far out, and the centre too.", "The shares of the highest filled and the lowest empty state are means over any states that are degenerate with them. Those within 0.3 eV can differ, since a flatter band nearby can outweigh that state.", "The rest of the states lies in shells that aren't named, such as most elements' outer s, or in no orbital, as between the atoms. Most metals' empty p shells aren't projected on, so their neighbours' counts and shares take in part of that weight.", "These states are calculated without spin–orbit coupling, which would split In 5p and Rb 4p.", "The remaining notes are on the crystal's structure and ground state.", "The gap of a halide in r²SCAN+rVV10 is typically 25 to 35% too narrow, by our tests."], "values": {"filled_shells": {"Rb 4p": {"electrons_per_atom": 6.0, "centre_eV": -9.95, "lower_mark_eV": -10.0, "upper_mark_eV": -9.9}, "K 3p": {"electrons_per_atom": 6.0, "centre_eV": -12.6, "lower_mark_eV": -12.6, "upper_mark_eV": -12.6}, "In 5s": {"electrons_per_atom": 1.9, "centre_eV": -2.0, "lower_mark_eV": -4.0, "upper_mark_eV": -0.1}, "In 5p": {"electrons_per_atom": 0.8, "centre_eV": null, "lower_mark_eV": null, "upper_mark_eV": -2.3}, "Cl 3p": {"electrons_per_atom": 5.7, "centre_eV": -2.25, "lower_mark_eV": -2.9, "upper_mark_eV": -1.8}}, "shares_within_0.3_eV_of_the_valence_band_top_percent": {"In 5s": 49, "Cl 3p": 47, "the rest": 4}, "shares_within_0.3_eV_of_the_conduction_band_bottom_percent": {"In 5p": 64, "Cl 3p": 5, "the rest": 31}, "shares_of_the_highest_filled_state_percent": {"In 5s": 51, "Cl 3p": 47, "the rest": 2}, "shares_of_the_lowest_empty_state_percent": {"In 5p": 60, "Cl 3p": 4, "the rest": 36}}, "structure": {"cell": {"a": 7.817, "b": 4.539, "c": 7.893, "beta": 109.44}, "sites": [["Rb", "1a", 0, 0, 0], ["Rb", "1f", 0, 0.5, 0.5], ["K", "1e", 0.5, 0.5, 0], ["In", "1g", 0.5, 0, 0.5], ["Cl", "2m", 0.2617, 0, 0.7572], ["Cl", "2n", 0.2589, 0.5, 0.2486]], "relaxed_in": "r²SCAN+rVV10", "starting_structure": "a calculated one from the Alexandria database"}, "ground_state": {"method": "r²SCAN+rVV10", "program": "our DFT code", "energy_above_hull_meV_per_atom": 56, "magnetic_order": "none"}, "notes_on_the_results": {"notes": ["Part of In 5p lies far down, among the s bands, which pull its lower mark down to −14.5 eV, and can pull its centre too, which comes out at −4.52 eV, so neither is given as a value.", "The highest energy at which Rb 4p holds most of the states is −9.82 eV, and the next band begins 5.75 eV above that. The highest energy at which K 3p holds most of the states is −12.52 eV, and the next band begins 2.45 eV above that."]}, "run_times": {"this_property": ["Our DFT code, r²SCAN+rVV10 single point with density of states (8 atoms, 96 k-points, 768-point k-mesh for the density of states): 26 s on 16 vCPUs (Intel Xeon)."]}}